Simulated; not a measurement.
{"formula": "Ag2AlBO4", "space_group": "I-4", "property": "infrared spectrum", "method": {"name": "r²SCAN, from the harmonic vibrations at Γ and the Born charges", "program": "dft", "known_error": "In our tests of r²SCAN on 200 measured infrared and Raman lines of 41 crystals, half of the frequencies were within 1.6% and nine in ten within 7%, soft ones worst, but no intensity was compared with a measurement."}, "notes": ["By symmetry, the optical modes are 3A, seen in Raman spectra alone; and 6B + 6E, seen in both Raman and infrared spectra.", "Only a few kinds of bond are examined in naming a mode's motion, so it may also stretch others.", "The lines are at their harmonic, transverse frequencies. Stability away from Γ wasn't calculated. Intensities are areas, averaged over directions and for a mole of the formula as it's written. A relative one has the largest as 100, and is null where symmetry forbids the line. Brackets give the direction of the field that is absorbed. Only the main shares of the kinetic energy are given.", "The remaining notes are on the crystal's structure and ground state.", "r²SCAN puts Cu's and Ag's filled d levels too high, so such a compound's gap is typically 0.8 to 1.5 eV too narrow, and can close."], "values": {"infrared_active_lines": 12, "strongest_line_cm-1": 876, "its_intensity_km_per_mol": 2828, "total_intensity_km_per_mol": 6142, "highest_polar_longitudinal_frequency_cm-1": 997, "lines": [{"frequency_cm-1": 79, "symmetry": "E (⊥ c)", "relative_intensity": 0, "raman_active": true, "kinetic_energy": "Ag 90%"}, {"frequency_cm-1": 83, "symmetry": "B (∥ c)", "relative_intensity": 0, "raman_active": true, "kinetic_energy": "Ag 100%"}, {"frequency_cm-1": 111, "symmetry": "B (∥ c)", "relative_intensity": 3, "raman_active": true, "kinetic_energy": "O 43%, Ag 32%, Al 18%"}, {"frequency_cm-1": 161, "symmetry": "E (⊥ c)", "relative_intensity": 10, "raman_active": true, "kinetic_energy": "O 47%, Ag 31%, Al 16%"}, {"frequency_cm-1": 238, "symmetry": "E (⊥ c)", "relative_intensity": 0, "raman_active": true, "kinetic_energy": "O 83%", "motion": "turns BO₄ groups"}, {"frequency_cm-1": 407, "symmetry": "A", "relative_intensity": null, "raman_active": true, "kinetic_energy": "O 100%", "motion": "turns BO₄ groups"}, {"frequency_cm-1": 429, "symmetry": "B (∥ c)", "relative_intensity": 15, "raman_active": true, "kinetic_energy": "O 60%, Al 40%"}, {"frequency_cm-1": 433, "symmetry": "A", "relative_intensity": null, "raman_active": true, "kinetic_energy": "O 100%", "motion": "bends BO₄ groups"}, {"frequency_cm-1": 486, "symmetry": "E (⊥ c)", "relative_intensity": 33, "raman_active": true, "kinetic_energy": "O 53%, Al 45%"}, {"frequency_cm-1": 512, "symmetry": "B (∥ c)", "relative_intensity": 1, "raman_active": true, "kinetic_energy": "O 94%", "motion": "bends BO₄ groups"}, {"frequency_cm-1": 740, "symmetry": "B (∥ c)", "relative_intensity": 0, "raman_active": true, "kinetic_energy": "O 42%, B 32%, Al 26%", "motion": "bends BO₄ groups"}, {"frequency_cm-1": 762, "symmetry": "E (⊥ c)", "relative_intensity": 6, "raman_active": true, "kinetic_energy": "O 49%, B 29%, Al 21%", "motion": "bends BO₄ groups"}, {"frequency_cm-1": 872, "symmetry": "B (∥ c)", "relative_intensity": 47, "raman_active": true, "kinetic_energy": "B 58%, O 40%", "motion": "stretches B–O antisymmetrically"}, {"frequency_cm-1": 876, "symmetry": "E (⊥ c)", "relative_intensity": 100, "raman_active": true, "kinetic_energy": "B 59%, O 39%", "motion": "stretches B–O antisymmetrically"}, {"frequency_cm-1": 919, "symmetry": "A", "relative_intensity": null, "raman_active": true, "kinetic_energy": "O 100%", "motion": "stretches B–O symmetrically"}]}, "structure": {"cell": {"a": 4.837, "c": 7.427}, "sites": [["Ag", "2a", 0, 0, 0], ["Ag", "2c", 0, 0.5, 0.25], ["Al", "2b", 0, 0, 0.5], ["B", "2d", 0, 0.5, 0.75], ["O", "8g", 0.1141, 0.2762, 0.6354]], "relaxed_in": "r²SCAN", "starting_structure": "a calculated one from the Alexandria database"}, "ground_state": {"method": "r²SCAN", "program": "dft", "energy_above_hull_meV_per_atom": 71, "magnetic_order": "none"}, "notes_on_the_results": {"notes": ["The Born charges, as means over directions and each element's atoms, are 1.35 for Ag, 2.83 for Al, 2.67 for B and −2.05 for O. A line's dipole needn't follow from the mean Born charges, since their principal values run from −2.68 to −1.65 for O."]}, "run_times": {"this_property": ["r²SCAN DFPT Γ-point phonons, permittivity and Born charges with their ground state (8 atoms, 6×6×6 k-mesh, further k-points of its own for the field's response): 28 s on 16 vCPUs (AMD EPYC)."]}}